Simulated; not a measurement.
{"formula": "Hf5VFe4", "space_group": "P4/mmm", "property": "plasma frequency and Fermi velocity", "method": {"name": "r²SCAN", "program": "The DFT code and BoltzTraP2 26.3.1", "known_error": "In our tests on 28 metals, its plasma frequencies missed the measured ones by 13% in the median and were mostly too high, most of all in the magnets Fe and FeSn, at 1.7 and 2.6 times the measured."}, "notes": ["BoltzTraP2 interpolated the bands from 456 irreducible k-points. The sums over the Fermi surface are at 300 K, without spin–orbit coupling. The plasma frequency is Drude's, unscreened. All electrons are taken to have one mean free path λ, which isn't calculated. Correlations that make electrons heavier are left out.", "These are the figures of the magnetic order that is given, and can change much with that order.", "The remaining notes are on the crystal's structure and ground state.", "r²SCAN puts the magnetic metals Cr, Fe and Co too low in energy beside many of their compounds, so one that has been made can seem unstable, most of all where that element is among its competing phases.", "r²SCAN can give a metal moments that are too large, or that the real one lacks, and can choose the wrong order."], "structure": {"cell": {"a": 3.18, "c": 15.897}, "sites": [["Hf", "1a", 0, 0, 0], ["Hf", "2g", 0, 0, 0.1943], ["Hf", "2g", 0, 0, 0.3885], ["V", "1d", 0.5, 0.5, 0.5], ["Fe", "2h", 0.5, 0.5, 0.0979], ["Fe", "2h", 0.5, 0.5, 0.2938]], "relaxed_in": "r²SCAN", "starting_structure": "a calculated one from the Alexandria database"}, "values": {"plasma_frequency_eV": 2.91, "rms_fermi_velocity_1e5_m_per_s": 4.01, "resistivity_times_mean_free_path_1e-16_ohm_m2": 25.4, "lowest_plasma_frequency_eV": 1.55, "highest_plasma_frequency_eV": 3.39, "resistivity_times_mean_free_path_along_best_axis_1e-16_ohm_m2": 19.1, "resistivity_times_mean_free_path_along_worst_axis_1e-16_ohm_m2": 75.6, "spin_polarisation_of_current_percent": 5}, "ground_state": {"method": "r²SCAN", "program": "dft", "energy_above_hull_meV_per_atom": 51, "magnetic_order": "ferrimagnetic"}, "notes_on_the_results": {"notes": ["The plasma frequency is 3.39 eV in the ab plane and 1.55 along c, with a root mean square of 2.91.", "The resistivity times λ is 19.1 × 10⁻¹⁶ Ω m² in the ab plane and 75.6 along c, with a harmonic mean of 25.4.", "The mean plasma frequency is 2.11 eV for the majority spin and 2.01 eV for the minority spin, which add in squares. In these sums the two spins have 0.14 and 0.18 states per eV and atom, with root-mean-square velocities of 4.41 and 3.67 × 10⁵ m/s. With one relaxation time, the current's spin polarisation is 5%, in favour of the majority spin."]}, "run_times": {"this_property": ["r²SCAN single point with band energies, 8 runs (20 atoms, 256 k-points, spin-polarised): from 70 s (bands at 35 k-points) to 3.5 min (bands at 320 k-points) on 16 vCPUs (AMD EPYC), summing to 19 min.", "BoltzTraP2, band interpolation and Boltzmann transport, 4 runs (20 atoms, 28 bands): from 5 s (35 irreducible k-points) to 9 s (456 irreducible k-points) on 4 vCPUs (AMD EPYC), summing to 24 s.", "Together these used 5.0 vCPU-hours."]}}